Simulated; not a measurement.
{"material": "amorphous Al₆₂Y₁₅Zr₁₃La₁₀ oxide", "family": "amorphous high-κ oxides", "design": {"base": "Al", "second": "La", "second_percent": 10, "third": "Y", "third_percent": 15, "fourth": "Zr", "fourth_percent": 13, "nitrogen": 0}, "nominal_atomic_percent": {"Al": 24.17, "La": 3.9, "O": 61.01, "Y": 5.85, "Zr": 5.07}, "method": "One cell of this glass, which learned potentials quenched from the melt and DFT then relaxed. One cell's values scatter about the glass's. Springs kept the hot anions from pairing. So fast a quench leaves more disorder than a real glass has, and the composition may really crystallise or unmix. VASP then calculated the cells in r²SCAN+rVV10 at one k-point, without spin. A cell counts as relaxed if no force is over 0.15 eV/Å. A learned potential proposes how the ions follow a strain or a field, and directions in which it slides are pinned. That can leave one cell's modulus a fifth too high. The moduli are Voigt's averages, an upper bound. Neighbours are counted within 1.32 times the cation's usual distance to its three nearest anions, and their means are over the cations. The mean bond length averages each kind of bond's median. The formation energy is from the elements' crystals and molecules, whose runs had their own cutoff and k-meshes, with no correction. The electrons' responses are plain r²SCAN's. The spectrum is of independent electrons on a finer mesh, with the empty bands raised by HSE06's shift. Tauc's line is fitted where α is 30,000 to 200,000 per cm, and no gap is given where it ends well below the cells' lowest transitions. The index is at 633 nm, from ε∞ in a finite field, with that spectrum's dispersion.", "check_against_measurements": {"summary": "Against measurements on dense films and bulk glasses of oxides and oxynitrides, this method's mean error, and its root-mean-square error in a change, were: density 1% low and 5% (45 cases); Young's modulus 18% low and 21% (29 cases); index 1% high and 3% (34 cases); dielectric constant κ 3% low and 37% (76 cases); Tauc gap 13% low and 23% (31 cases, and 1 with no value). Over amorphous materials of all sorts, they were 1% high and 2% for 50 bond lengths, and 1% high and 13% for 53 coordination numbers. No formation energy or thermal conductivity was compared.", "properties": {"density": {"bar": "met", "least_change_taken_as_resolved": "12%"}, "Young's modulus": {"bar": "missed, with an error in a change of 21% (23% among films), against a bar of 11% and 64% for predicting no change", "least_change_taken_as_resolved": "26%"}, "refractive index": {"bar": "missed, with an error in a change of 4.1% among films, against a bar of 3.5% and 19% for predicting no change", "least_change_taken_as_resolved": "7%"}, "dielectric constant κ": {"bar": "missed, with an error in a change of 37% (45% among films), against a bar of 15% and 90% for predicting no change", "least_change_taken_as_resolved": "57%"}, "Tauc gap": {"bar": "missed, with an error in a change of 23%, against a bar of 9% and 39% for predicting no change", "least_change_taken_as_resolved": "26%"}, "mean bond length": {"bar": "missed, with an error in a change of 2.7% among films, against a bar of 2% and 22% for predicting no change", "least_change_taken_as_resolved": "4%"}, "mean coordination number": {"bar": "missed, with an error in a change of 13% (15% among films), against a bar of 10% and 69% for predicting no change", "least_change_taken_as_resolved": "17%"}}}, "atoms_in_the_cell": {"Al": 25, "La": 4, "O": 61, "Y": 5, "Zr": 5}, "density_g_per_cm3": 4.002, "youngs_modulus_gpa": 95.556, "mean_coordination": 4.923, "mean_bond_length_angstrom": 2.015, "formation_energy_ev_per_atom": -3.419, "static_dielectric_constant": 13.15, "refractive_index": 1.803, "tauc_gap_ev": 5.942, "bulk_modulus_gpa": 95.186, "shear_modulus_gpa": 35.851, "electronic_dielectric_constant": 3.181, "hse06_gap_between_levels_at_gamma_ev": 5.492, "failures": [], "structure_from_the_learned_potential": {"cubic_cell_side_angstrom": 10.894, "positions_angstrom": {"Al": [[5.084, 7.924, 10.708], [4.835, 4.262, 3.982], [9.318, 3.902, 2.479], [8.291, 10.777, 9.736], [4.647, 10.115, 3.377], [2.236, 1.666, 10.82], [4.834, 10.344, 6.213], [2.242, 3.838, 5.776], [5.447, 9.888, 8.938], [9.069, 1.235, 1.041], [5.278, 7.365, 4.096], [8.267, 7.942, 0.38], [8.27, 3.258, 5.17], [1.974, 10.525, 2.216], [10.328, 7.948, 9.871], [3.851, 3.671, 0.93], [3.21, 6.342, 2.108], [4.118, 5.63, 9.567], [0.34, 10.431, 10.398], [4.071, 6.1, 6.466], [6.274, 4.764, 8.279], [7.678, 5.871, 4.026], [0.272, 4.875, 4.341], [2.557, 2.401, 3.202], [5.84, 1.778, 4.546]], "La": [[0.498, 4.567, 10.869], [9.85, 5.907, 7.224], [7.829, 9.748, 3.675], [10.795, 7.461, 2.191]], "O": [[6.447, 3.498, 4.578], [3.892, 4.69, 2.418], [9.454, 0.471, 2.559], [5.892, 5.767, 3.601], [8.948, 0.362, 8.049], [1.505, 0.959, 3.345], [9.411, 2.954, 1.049], [8.748, 2.991, 6.889], [4.184, 2.511, 3.916], [3.849, 1.529, 10.171], [6.223, 3.012, 8.0], [7.626, 1.437, 5.18], [1.093, 2.429, 9.806], [3.131, 4.5, 10.449], [5.226, 1.213, 6.189], [10.71, 4.918, 2.625], [3.799, 9.811, 4.9], [1.448, 9.106, 3.078], [2.525, 2.609, 1.431], [1.536, 0.21, 0.594], [1.21, 9.215, 6.32], [7.38, 5.877, 7.506], [8.057, 5.13, 2.437], [8.675, 8.451, 1.977], [2.423, 2.736, 7.091], [0.59, 4.479, 6.116], [4.493, 5.153, 7.87], [0.408, 7.288, 8.618], [0.009, 1.098, 6.207], [2.695, 7.129, 6.594], [9.082, 8.373, 7.084], [10.449, 4.461, 8.839], [5.897, 0.498, 3.304], [9.83, 10.103, 4.886], [0.408, 8.813, 0.139], [5.67, 8.745, 3.13], [6.706, 7.339, 0.225], [5.284, 7.174, 5.859], [6.597, 0.325, 8.903], [6.145, 8.367, 8.517], [3.74, 4.748, 5.364], [5.484, 3.092, 1.058], [7.602, 7.483, 4.676], [9.837, 0.544, 10.514], [8.876, 5.001, 4.994], [3.796, 7.358, 9.513], [0.661, 6.66, 4.48], [5.033, 9.683, 10.632], [5.807, 5.126, 9.939], [4.5, 6.817, 1.067], [3.692, 10.723, 2.081], [9.537, 2.843, 3.931], [6.488, 9.76, 6.088], [9.581, 6.722, 0.014], [3.508, 7.15, 3.689], [8.791, 9.028, 9.934], [1.622, 3.556, 4.126], [1.687, 6.289, 1.316], [0.666, 10.177, 8.694], [7.539, 0.54, 0.441], [4.095, 10.293, 7.837]], "Y": [[6.261, 5.352, 1.173], [0.149, 2.632, 7.816], [5.412, 0.84, 0.803], [4.19, 2.036, 8.066], [2.211, 8.503, 8.265]], "Zr": [[7.089, 7.904, 6.835], [7.416, 1.461, 7.213], [2.013, 8.126, 4.852], [10.333, 10.041, 6.904], [10.519, 0.993, 4.216]]}}, "structure_relaxed_by_dft": {"cubic_cell_side_angstrom": 10.883, "positions_angstrom": {"Al": [[5.059, 7.909, 10.763], [4.804, 4.251, 3.991], [9.331, 3.905, 2.49], [8.271, 10.767, 9.714], [4.642, 10.107, 3.359], [2.26, 1.651, 10.823], [4.825, 10.327, 6.216], [2.232, 3.803, 5.803], [5.426, 9.872, 8.961], [9.063, 1.252, 1.021], [5.386, 7.367, 4.093], [8.257, 7.95, 0.383], [8.243, 3.26, 5.179], [1.963, 10.523, 2.211], [10.303, 7.943, 9.843], [3.827, 3.717, 0.984], [3.212, 6.338, 2.15], [4.13, 5.63, 9.59], [0.341, 10.444, 10.366], [4.05, 6.091, 6.468], [6.251, 4.742, 8.251], [7.629, 5.83, 4.016], [0.411, 4.896, 4.295], [2.578, 2.372, 3.207], [5.832, 1.775, 4.549]], "La": [[0.519, 4.565, 10.851], [9.83, 5.862, 7.202], [7.817, 9.773, 3.655], [10.801, 7.467, 2.18]], "O": [[6.425, 3.495, 4.594], [3.769, 4.662, 2.501], [9.463, 0.492, 2.536], [5.861, 5.719, 3.555], [8.933, 0.349, 8.026], [1.502, 0.956, 3.345], [9.398, 2.973, 1.042], [8.732, 2.967, 6.895], [4.19, 2.485, 3.93], [3.86, 1.481, 10.157], [6.198, 2.992, 7.991], [7.614, 1.427, 5.164], [1.106, 2.419, 9.827], [3.132, 4.483, 10.449], [5.216, 1.201, 6.189], [10.739, 4.899, 2.621], [3.799, 9.805, 4.888], [1.459, 9.097, 3.061], [2.545, 2.586, 1.438], [1.517, 0.214, 0.601], [1.227, 9.23, 6.305], [7.362, 5.865, 7.494], [8.092, 5.147, 2.436], [8.688, 8.479, 1.967], [2.376, 2.702, 7.117], [0.604, 4.511, 6.077], [4.472, 5.151, 7.88], [0.382, 7.306, 8.57], [10.88, 1.1, 6.189], [2.694, 7.141, 6.602], [9.065, 8.337, 6.995], [10.454, 4.431, 8.829], [5.895, 0.506, 3.293], [9.827, 10.101, 4.855], [0.407, 8.817, 0.101], [5.656, 8.75, 3.066], [6.694, 7.349, 0.251], [5.272, 7.152, 5.862], [6.582, 0.313, 8.897], [6.154, 8.376, 8.504], [3.721, 4.724, 5.387], [5.462, 3.132, 1.107], [7.443, 7.47, 4.589], [9.82, 0.566, 10.472], [8.783, 5.008, 5.036], [3.802, 7.363, 9.522], [0.734, 6.67, 4.427], [5.027, 9.666, 10.656], [5.825, 5.109, 9.917], [4.492, 6.697, 1.042], [3.678, 10.741, 2.08], [9.503, 2.853, 3.934], [6.477, 9.75, 6.056], [9.561, 6.722, 0.008], [3.567, 7.175, 3.694], [8.773, 9.02, 9.909], [1.639, 3.514, 4.137], [1.704, 6.318, 1.313], [0.688, 10.224, 8.664], [7.528, 0.556, 0.438], [4.087, 10.258, 7.839]], "Y": [[6.325, 5.324, 1.142], [0.116, 2.548, 7.871], [5.408, 0.868, 0.822], [4.162, 2.025, 8.067], [2.21, 8.511, 8.265]], "Zr": [[7.064, 7.888, 6.832], [7.39, 1.443, 7.201], [2.072, 8.153, 4.84], [10.328, 10.021, 6.866], [10.506, 1.019, 4.205]]}}, "run_times": ["melt and quench on the learned potential PET-MAD-S 1.6 (with VASP's single points, to correct its pressure), 6 runs (100 atoms): 6,760 to 9,175 s each on 4 vCPUs (AMD EPYC).", "r²SCAN+rVV10 relaxation in VASP, 6 runs (100 atoms): 379 to 1,746 s each on 16 vCPUs (AMD EPYC).", "r²SCAN response to a field in VASP, 4 runs (100 atoms): 1,462 to 3,194 s each on 16 vCPUs (AMD EPYC, Intel Xeon).", "r²SCAN+rVV10 force constants in VASP, 4 runs (100 atoms): 555 to 935 s each on 16 vCPUs (AMD EPYC, Intel Xeon).", "r²SCAN+rVV10 elastic constants in VASP, 6 runs (100 atoms): 834 to 1,711 s each on 16 vCPUs (AMD EPYC, Intel Xeon).", "HSE06 levels in VASP, 4 runs (100 atoms): 173 to 930 s each on 16 vCPUs (AMD EPYC, Intel Xeon).", "r²SCAN optical spectrum in VASP, 4 runs (100 atoms): 889 to 1,242 s each on 16 vCPUs (AMD EPYC)."]}